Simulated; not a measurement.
{"formula": "CsErHgS3", "space_group": "Cmcm", "property": "band gap", "method": {"name": "HSE06, without phonons or spin–orbit coupling, but for the values that name the coupling", "program": "our DFT code", "known_error": "In our tests on six semiconductors with 4f electrons in the core, HSE06's gap was narrower than the measured one, mostly an edge of absorption, by 0.35 eV on average and by up to 0.6."}, "notes": ["Real 4f levels can lie within the gap, and absorb light below it.", "The remaining notes are on the crystal's structure and ground state.", "Er is calculated as trivalent, with its 4f electrons held in the core, so their moment and levels are left out. Its PAW file is pslibrary's, regenerated with an added f projector that was set by agreement with VASP.", "The ground state's values with spin–orbit coupling are our DFT code's without it, plus the changes that VASP finds in r²SCAN, since our DFT code can't add it with our PAW files that hold 4f electrons in the core."], "values": {"band_gap_eV": 3.06, "gap_type": "direct", "valence_top_at": "Γ", "conduction_bottom_at": "Γ", "least_direct_gap_eV": 3.06, "band_gap_with_spin_orbit_eV": 3.04, "least_direct_gap_with_spin_orbit_eV": 3.04}, "structure": {"cell": {"a": 4.068, "b": 15.415, "c": 10.577}, "sites": [["Cs", "4c", 0, 0.2634, 0.25], ["Er", "4a", 0, 0, 0], ["Hg", "4c", 0, 0.5559, 0.25], ["S", "4c", 0, 0.9469, 0.25], ["S", "8f", 0, 0.382, 0.5364]], "relaxed_in": "r²SCAN+rVV10", "starting_structure": "a calculated one from the Open Quantum Materials Database"}, "ground_state": {"method": "r²SCAN+rVV10", "program": "our DFT code", "energy_above_hull_meV_per_atom": 16, "band_gap_eV": 2.43, "band_gap_with_spin_orbit_eV": 2.41, "magnetic_order_without_4f_moments": "none"}, "notes_on_the_results": {"notes": ["The gap with spin–orbit coupling is HSE06's, less the 0.02 eV that the coupling takes from the gap in VASP's r²SCAN on this structure. That is only an estimate. The least direct gap with it is estimated in the same way. The coupling can't be added in our DFT code, since our PAW files with 4f electrons in the core are only scalar-relativistic."]}, "run_times": {"this_property": ["Our DFT code, HSE06 single point (12 atoms, 48 k-points): 71 s on 16 vCPUs (AMD EPYC)."]}}